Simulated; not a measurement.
{"formula": "Y10NiZn3", "space_group": "P6_3/mmc", "property": "electric field gradients and quadrupole couplings", "method": {"name": "r²SCAN", "program": "our DFT code", "known_error": "In our tests on 74 crystals, 83 quadrupole couplings of various elements lay typically 10% from the measured ones, and within 25% four times in five, though small ones can be far off."}, "notes": ["The gradients are for atoms at rest. Vzz is the tensor's principal value of largest size. A coupling is the size of eQVzz/h, for the isotope's tabulated quadrupole moment Q (Stone, IAEA, INDC(NDS)-0833, 2021). A site's number counts its element's sites in the structure's order.", "The gradient at Ni is less sure than the known error says. In our repeats of gradients over 0.3 × 10²¹ V/m² that passed our other checks, our DFT code's and VASP's sizes differed by over a quarter at 17 of 48 sites of Ni and 12 of 44 of Ir, against 4% of all others."], "caution": "Some of these results are doubtful; see the notes after them.", "structure": {"cell": {"a": 9.557, "c": 9.448}, "sites": [["Y", "2a", 0, 0, 0], ["Y", "6h", 0.5444, 0.0888, 0.25], ["Y", "12k", 0.2079, 0.4158, 0.0645], ["Ni", "2c", "1/3", "2/3", 0.25], ["Zn", "6h", 0.8834, 0.7668, 0.25]], "relaxed_in": "r²SCAN", "starting_structure": "a guess, made by putting other elements into another crystal's structure, and relaxing or resizing it with learned potentials"}, "values": {"sites": {"Y1": {"Vzz_1e21_V_per_m2": -5.99, "asymmetry": 0.0}, "Y2": {"Vzz_1e21_V_per_m2": null}, "Y3": {"Vzz_1e21_V_per_m2": -5.06, "asymmetry": 0.41}, "Ni": {"Vzz_1e21_V_per_m2": 10.2, "asymmetry": 0.0, "isotope": "61Ni", "quadrupole_coupling_size_MHz": 39.9, "highest_NQR_line_MHz": 19.9}, "Zn": {"Vzz_1e21_V_per_m2": 3.35, "asymmetry": 0.29, "Vzz_axis": "at right angles to c", "isotope": "67Zn", "quadrupole_coupling_size_MHz": 9.89, "highest_NQR_line_MHz": 2.92}}}, "ground_state": {"method": "r²SCAN", "program": "our DFT code", "energy_above_hull_meV_per_atom": 14, "magnetic_order": "none"}, "notes_on_the_results": {"notes": ["In 10²¹ V/m², Vzz comes out as −0.06 (asymmetry 0.39) at Y2. That isn't given as a value, since it changes much with the k-points.", "At Y1, Y3 and Ni, a coarser mesh of k-points may change the gradient by up to a quarter, or by 0.04 × 10²¹ V/m² where it is small."]}, "run_times": {"this_property": ["Our DFT code, r²SCAN single point with electric field gradients, 2 runs (28 atoms): 47 s (5×5×5 k-mesh) and 50 s (6×6×6 k-mesh) on 16 vCPUs (Intel Xeon)."]}}